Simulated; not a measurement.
{"formula": "HfTi2NbC4", "space_group": "P2/m", "property": "orbital make-up of the electronic states", "method": {"name": "r²SCAN, with Löwdin's projections of the states", "program": "our DFT code", "known_error": "In our tests on 61 crystals, our DFT code and VASP agreed within 0.05 eV on a centre and 1 point on a share nine times in ten, but another choice of orbitals often changes a share by 10 to 60% of itself, and typically moves a centre by 0.1 eV, or by 0.3 for an early metal's d and 0.7 for a metal's p."}, "notes": ["Our DFT code projects the states on free atoms' orbitals, made orthogonal by Löwdin's method, and our own script averages over energy, so counts and shares are approximate.", "A shell's centre is the mean energy of the middle 80% of its filled states, over all its element's atoms, and its marks are the means around their 10% and 90% points. Its count includes its share of the bonds, so a formally empty shell has one too.", "Energies are from the Fermi level, and states are counted down to −17 eV. A shell may have gaps between its marks, so its centre is a mean and needn't be a level. Weight in a distant band can pull a mark far out, and the centre too.", "Densities of states are of both spins, and are converged to about 5%, except beside narrow peaks and in dips. Those at the Fermi level are averaged over about 0.1 eV, so beside a steep edge they take in its tail.", "The rest of the states lies in shells that aren't named, such as most elements' outer s, or in no orbital, as between the atoms. Most metals' empty p shells aren't projected on, so their neighbours' counts and shares take in part of that weight.", "These states are calculated without spin–orbit coupling, which would split Hf 5d."], "values": {"filled_shells": {"Hf 5d": {"electrons_per_atom": 2.9, "centre_eV": null, "lower_mark_eV": null, "upper_mark_eV": -2.0}, "Ti 3d": {"electrons_per_atom": 2.7, "centre_eV": -3.44, "lower_mark_eV": null, "upper_mark_eV": -1.5}, "Nb 4d": {"electrons_per_atom": 3.8, "centre_eV": null, "lower_mark_eV": null, "upper_mark_eV": -1.9}, "C 2p": {"electrons_per_atom": 3.3, "centre_eV": -3.6, "lower_mark_eV": -5.5, "upper_mark_eV": -1.7}}, "states_at_the_fermi_level_per_eV_per_atom": 0.21, "mean_states_per_eV_per_atom_in_ranges_from_the_fermi_level": {"−1.5 to 0 eV": 0.16, "−0.3 to 0 eV": 0.2, "0 to 0.3 eV": 0.27, "0 to 1.5 eV": 0.35}, "shares_at_the_fermi_level_percent": {"Ti 3d": 34, "C 2p": 34, "Nb 4d": 19, "Hf 5d": 9, "the rest": 3}, "states_at_the_fermi_level_per_eV_per_atom_of_its_element": {"Hf 5d": 0.16, "Ti 3d": 0.29, "Nb 4d": 0.33, "C 2p": 0.14}}, "structure": {"cell": {"a": 5.431, "b": 3.15, "c": 5.459, "beta": 109.51}, "sites": [["Hf", "1a", 0, 0, 0], ["Ti", "1e", 0.5, 0.5, 0], ["Ti", "1g", 0.5, 0, 0.5], ["Nb", "1f", 0, 0.5, 0.5], ["C", "2m", 0.2571, 0, 0.7487], ["C", "2n", 0.2595, 0.5, 0.2573]], "relaxed_in": "r²SCAN", "starting_structure": "a calculated one from the Alexandria database"}, "ground_state": {"method": "r²SCAN", "program": "our DFT code", "energy_above_hull_meV_per_atom": 27, "magnetic_order": "none"}, "notes_on_the_results": {"notes": ["Part of Hf 5d lies far down, among the s bands, which pull its lower mark down to −11.2 eV, and can pull its centre too, which comes out at −4.63 eV, so neither is given as a value.", "Part of Nb 4d lies far down, among the s bands, which pull its lower mark down to −10.3 eV, and can pull its centre too, which comes out at −4.45 eV, so neither is given as a value.", "Part of Ti 3d lies far down, among the s bands, which pull its lower mark down to −8.3 eV, so that isn't given as a value.", "Within 1.5 eV of the Fermi level the density of states, per eV and atom and averaged over about 0.1 eV, is highest (0.43) at the upper end of that range. Within 1.5 eV of the Fermi level it is lowest (0.12) at −0.85 eV."]}, "run_times": {"this_property": ["Our DFT code, r²SCAN single point with density of states (8 atoms, 539 k-points, 3,549-point k-mesh for the density of states): 27 s on 16 vCPUs (AMD EPYC)."]}}